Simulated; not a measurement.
{"material": "amorphous SiO₂/largely crystalline HfO₂ with an oxide layer of 75% Be and 25% Y", "family": "dipole layers between amorphous silica and largely crystalline hafnia", "design": {"dopant": "Be", "codopant": "Y", "share": 25}, "added_cations_1e14_per_cm2": {"Be": 5.44, "Y": 1.81}, "method": "Learned potentials made this structure. NEP89 quenched the two films, and PET-MAD relaxed them, and then, with every mass set to 25 u, melted the middle of the stack at 5000 K, held it at 3200 K for 4.5 ps, cooled it to 1400 K in 9 ps and then to 100 K, and relaxed it. r²SCAN at 500 eV (PAW, Γ point, dipole correction) then relaxed it for up to 12 steps, towards 0.12 eV/Å. Atoms tagged 0 stayed where the potentials put them, and those tagged 2 moved as one body. The undoped stacks' and crystalline oxides' values were calculated beforehand in the DFT code, with the same PAW files. A threshold shift is the vacuum step of a blank, which is the same stack with a layer of HfO₂, less this stack's.", "check_against_measurements": "This method missed its check: for six elements, differences between mean shifts were 0.32 V off, where 0.25 was allowed and predicting no change gives 0.44. That supports a large change's direction, and not its size. The other quantities are unchecked. No measured shift was compared for Be. Measured with Y alone, in other stacks: −0.14 V for 0.1 nm of its oxide, and −0.22 V for 0.7 nm (Zheng et al., IEEE Transactions on Electron Devices, 2022).", "limits": "There is no silicon channel, gate metal or fixed charge, and the layer was put at the interface by hand. The potentials have no explicit long-range electrostatics. PET-MAD's energies favour large dipoles more than r²SCAN's do, so it probably exaggerates differences between layers. The slab's free faces can set its gap. The melt's height is fixed by an assumed volume for each oxide, which the added thickness mostly repeats.", "note": "This is one small glass. Its step scatters from glass to glass by 0.6 to 1.2 V, depending on the layer, so only the mean of many is a prediction. A state's shares are as the DFT code divides it among the atoms, and another division would give other shares.", "zero_of_the_shifts": "The blank only adds HfO₂ to HfO₂, which should shift nothing, yet its vacuum step lies 0.26 ± 0.05 V from that of the stack with no layer, for an unknown cause. So the zero of these shifts is unsure by about that much, and those from the blank were mostly more negative than the measured ones. This layer's mean shift is negative from the blank and positive from the stack with no layer, so the calculation doesn't show which way it moves a threshold.", "threshold_shift_of_all_cells_V": {"mean": -0.084, "standard_error": 0.073, "cells": 128, "mean_from_the_stack_with_no_layer": 0.18}, "r2SCAN": {"vacuum_step_hafnia_less_silica_eV": -1.143, "slab_gap_eV": 4.432, "highest_filled_state_shares": {"Si": 0.0, "O": 0.96, "Hf": 0.04, "Be": 0.0, "Y": 0.0}, "lowest_empty_state_shares": {"Si": 0.0, "O": 0.4, "Hf": 0.59, "Be": 0.0, "Y": 0.0}, "threshold_shift_V": -0.25, "largest_force_left_eV_per_angstrom": 0.354, "dopants": {"Be": {"effective_coordination_number": 3.32, "oxygen_bond_angstrom": 1.593, "share_of_its_oxygens_on_Si": 0.48, "share_of_its_oxygens_on_Hf": 0.67}, "Y": {"effective_coordination_number": 5.59, "oxygen_bond_angstrom": 2.312, "share_of_its_oxygens_on_Si": 0.75, "share_of_its_oxygens_on_Hf": 0.33}}, "Si_O_Si_bridges": 38, "oxygens_on_one_Si": 20, "O_O_bonds": 0}, "structure_from_the_learned_potentials": {"cell_angstrom": [10.5, 10.5, 28.0], "elements": "Si O O O O O O O O O Si Si O Si O O O O O Si O O Si Si Si O O Si O O O O O Si Si Si Si O O O Si O Si O O Si O Si O O O O O O O Si Si O O Si O Si Si O O Si O O O O O Si Hf Hf O Hf Hf O O O Hf O Hf O O O O O O O O O O O Hf Hf O O O O O O O O O O O Hf O O O Hf O Hf Hf O Hf O O Hf O Hf Hf O O Hf O O Hf O O Hf Hf O Hf O O O Hf O Hf O O Hf Be O O O Be O O Be Y Be Be O O O Be O Y", "tags": "01001000000011111010000110011010001111010101011010101011001001100001111011121212221222222221112211222112122112121211121212221112211121211112122111111111111111111", "positions_angstrom": [[1.001, 0.464, 6.232], [0.434, 9.015, 9.919], [0.733, 9.462, 5.605], [10.414, 1.648, 5.89], [2.177, 10.316, 11.259], [9.079, 9.995, 8.569], [3.467, 5.588, 7.444], [7.79, 6.24, 5.244], [2.524, 7.428, 5.619], [0.857, 7.606, 7.557], [3.625, 1.691, 6.696], [9.263, 5.832, 5.827], [5.561, 0.601, 17.576], [1.655, 8.835, 10.979], [1.489, 0.956, 13.485], [4.682, 4.356, 11.513], [5.337, 6.926, 14.053], [1.061, 4.887, 7.794], [7.366, 9.464, 18.952], [0.24, 6.236, 8.187], [2.949, 3.075, 7.182], [9.174, 3.035, 7.924], [0.988, 7.881, 5.954], [7.786, 2.478, 11.731], [2.735, 0.745, 12.465], [4.939, 6.402, 5.296], [7.831, 2.153, 5.866], [6.786, 1.111, 14.004], [10.443, 6.273, 9.79], [4.55, 7.909, 7.376], [4.86, 2.101, 9.952], [6.599, 3.22, 7.924], [0.977, 0.293, 7.838], [2.572, 4.368, 8.056], [3.886, 3.178, 10.723], [0.031, 10.438, 9.12], [9.826, 4.886, 10.56], [7.574, 8.902, 10.407], [10.41, 6.859, 5.234], [0.727, 3.302, 14.424], [3.802, 6.824, 6.411], [8.378, 4.718, 9.733], [9.294, 2.764, 6.3], [9.393, 8.21, 13.509], [5.089, 1.95, 6.028], [4.392, 8.436, 10.471], [2.984, 3.967, 9.588], [7.906, 3.385, 8.901], [9.666, 5.472, 12.063], [3.947, 0.714, 7.929], [3.9, 10.372, 13.132], [9.305, 6.053, 7.451], [10.476, 1.053, 10.202], [6.349, 5.993, 7.406], [2.876, 7.94, 10.361], [1.218, 1.836, 14.842], [7.565, 9.588, 8.9], [6.233, 4.165, 5.469], [1.039, 8.015, 12.202], [6.339, 5.727, 5.799], [6.504, 0.295, 8.674], [4.999, 0.706, 9.147], [7.048, 0.343, 18.176], [2.498, 0.951, 5.784], [7.126, 8.416, 7.881], [6.422, 2.822, 6.337], [9.533, 4.225, 5.574], [6.898, 1.302, 12.38], [5.462, 7.386, 9.694], [3.118, 2.236, 11.848], [4.538, 9.94, 10.01], [5.906, 7.376, 8.111], [1.659, 2.94, 18.655], [8.871, 2.814, 18.708], [0.014, 1.197, 15.748], [8.783, 7.016, 22.337], [3.573, 0.04, 17.072], [1.779, 8.271, 20.753], [1.686, 9.745, 17.046], [1.782, 0.296, 20.948], [3.532, 9.683, 21.236], [5.282, 8.271, 20.755], [5.05, 8.98, 14.004], [0.035, 5.867, 22.761], [3.532, 3.06, 22.708], [8.782, 5.544, 20.951], [0.032, 8.306, 22.71], [5.28, 3.02, 20.751], [7.028, 3.059, 22.707], [7.031, 8.309, 22.712], [3.533, 0.62, 22.761], [9.262, 8.903, 16.614], [5.005, 3.392, 16.957], [5.411, 1.742, 14.568], [3.532, 4.431, 21.236], [0.032, 9.681, 21.239], [8.525, 3.414, 16.825], [2.723, 1.701, 15.624], [0.033, 3.058, 22.706], [7.031, 0.619, 22.766], [1.782, 3.021, 20.752], [3.324, 1.655, 18.481], [0.648, 7.142, 14.934], [3.533, 5.869, 22.764], [4.242, 9.253, 15.772], [8.781, 8.271, 20.755], [5.284, 0.295, 20.947], [10.28, 10.399, 17.296], [5.167, 8.305, 11.872], [5.281, 5.545, 20.948], [3.663, 4.166, 19.134], [7.032, 9.682, 21.241], [8.036, 1.957, 14.645], [1.784, 7.016, 22.335], [3.51, 5.305, 17.364], [7.088, 4.199, 18.968], [4.248, 3.195, 15.176], [8.781, 0.295, 20.952], [5.72, 4.472, 14.42], [5.283, 1.766, 22.335], [3.482, 9.504, 18.927], [8.782, 1.767, 22.336], [5.282, 7.016, 22.337], [7.03, 5.87, 22.761], [0.068, 1.622, 18.486], [5.137, 2.54, 18.738], [10.444, 4.09, 19.14], [0.033, 0.619, 22.762], [1.783, 1.768, 22.335], [7.372, 3.913, 12.401], [0.044, 9.339, 19.089], [1.858, 8.443, 18.673], [7.031, 4.432, 21.236], [2.376, 6.769, 17.92], [0.033, 4.432, 21.236], [3.588, 5.155, 15.359], [8.147, 6.87, 18.178], [7.062, 1.636, 19.187], [7.364, 5.364, 17.257], [1.785, 5.546, 20.945], [9.307, 7.457, 15.34], [3.528, 8.31, 22.707], [8.781, 3.02, 20.753], [5.974, 5.355, 12.652], [8.262, 8.102, 19.088], [2.047, 3.975, 17.102], [0.293, 3.66, 10.406], [7.236, 6.727, 11.804], [10.36, 2.318, 10.958], [7.663, 2.343, 10.122], [9.353, 2.437, 12.166], [8.555, 2.002, 16.067], [9.244, 7.651, 11.452], [5.067, 5.83, 15.178], [6.543, 7.884, 11.109], [5.532, 5.996, 16.787], [8.293, 0.842, 17.206], [8.364, 5.687, 15.412], [0.487, 7.839, 13.604], [6.722, 9.996, 14.242], [9.302, 4.013, 13.872]]}, "structure_after_r2SCAN": {"cell_angstrom": [10.5, 10.5, 28.0], "elements": "Si O O O O O O O O O Si Si O Si O O O O O Si O O Si Si Si O O Si O O O O O Si Si Si Si O O O Si O Si O O Si O Si O O O O O O O Si Si O O Si O Si Si O O Si O O O O O Si Hf Hf O Hf Hf O O O Hf O Hf O O O O O O O O O O O Hf Hf O O O O O O O O O O O Hf O O O Hf O Hf Hf O Hf O O Hf O Hf Hf O O Hf O O Hf O O Hf Hf O Hf O O O Hf O Hf O O Hf Be O O O Be O O Be Y Be Be O O O Be O Y", "tags": "01001000000011111010000110011010001111010101011010101011001001100001111011121212221222222221112211222112122112121211121212221112211121211112122111111111111111111", "positions_angstrom": [[1.001, 0.464, 6.232], [0.432, 9.012, 9.934], [0.733, 9.462, 5.605], [10.414, 1.648, 5.89], [2.189, 10.372, 11.162], [9.079, 9.995, 8.569], [3.467, 5.588, 7.444], [7.79, 6.24, 5.244], [2.524, 7.428, 5.619], [0.857, 7.606, 7.557], [3.625, 1.691, 6.696], [9.263, 5.832, 5.827], [5.35, 0.638, 17.532], [1.637, 8.879, 11.024], [1.47, 1.011, 13.355], [4.711, 4.38, 11.474], [5.299, 6.947, 14.026], [1.061, 4.887, 7.794], [7.28, 9.59, 18.841], [0.24, 6.236, 8.187], [2.949, 3.075, 7.182], [9.174, 3.035, 7.924], [0.988, 7.881, 5.954], [7.775, 2.485, 11.729], [2.738, 0.78, 12.384], [4.939, 6.402, 5.296], [7.831, 2.153, 5.866], [6.667, 1.138, 13.933], [10.448, 6.279, 9.789], [4.55, 7.909, 7.376], [4.864, 2.101, 9.937], [6.599, 3.22, 7.924], [0.977, 0.293, 7.838], [2.572, 4.368, 8.056], [3.911, 3.2, 10.694], [0.03, 10.433, 9.126], [9.824, 4.897, 10.552], [7.573, 8.9, 10.402], [10.41, 6.859, 5.234], [0.737, 3.357, 14.352], [3.802, 6.824, 6.411], [8.376, 4.726, 9.725], [9.294, 2.764, 6.3], [9.289, 8.153, 13.572], [5.089, 1.95, 6.028], [4.378, 8.424, 10.48], [2.986, 3.982, 9.584], [7.906, 3.385, 8.901], [9.666, 5.48, 12.057], [3.947, 0.714, 7.929], [3.861, 10.371, 13.068], [9.305, 6.053, 7.451], [10.456, 1.06, 10.195], [6.349, 5.993, 7.406], [2.854, 7.932, 10.462], [1.201, 1.869, 14.716], [7.565, 9.588, 8.9], [6.233, 4.165, 5.469], [0.995, 8.183, 12.315], [6.339, 5.727, 5.799], [6.504, 0.295, 8.674], [4.998, 0.696, 9.145], [6.861, 0.452, 18.111], [2.498, 0.951, 5.784], [7.126, 8.416, 7.881], [6.422, 2.822, 6.337], [9.533, 4.225, 5.574], [6.857, 1.301, 12.32], [5.446, 7.375, 9.691], [3.149, 2.278, 11.828], [4.529, 9.914, 9.98], [5.906, 7.376, 8.111], [1.451, 3.027, 18.543], [8.644, 2.911, 18.618], [0.035, 1.166, 15.574], [8.588, 7.073, 22.236], [3.374, 0.054, 16.994], [1.584, 8.327, 20.652], [1.479, 9.794, 17.016], [1.588, 0.352, 20.847], [3.337, 9.739, 21.136], [5.087, 8.327, 20.654], [4.967, 8.981, 13.98], [-0.16, 5.923, 22.66], [3.337, 3.116, 22.607], [8.587, 5.6, 20.85], [-0.163, 8.363, 22.609], [5.085, 3.076, 20.651], [6.833, 3.115, 22.606], [6.836, 8.365, 22.612], [3.338, 0.676, 22.66], [8.867, 9.298, 16.301], [4.812, 3.412, 16.896], [5.289, 1.798, 14.441], [3.337, 4.488, 21.136], [-0.163, 9.738, 21.138], [8.277, 3.596, 16.737], [2.665, 1.725, 15.548], [-0.162, 3.114, 22.605], [6.836, 0.676, 22.665], [1.588, 3.078, 20.651], [3.068, 1.678, 18.4], [0.583, 7.456, 15.128], [3.338, 5.925, 22.663], [4.084, 9.276, 15.713], [8.586, 8.327, 20.654], [5.089, 0.352, 20.846], [10.082, 10.548, 17.103], [5.185, 8.321, 11.863], [5.086, 5.602, 20.847], [3.465, 4.2, 19.039], [6.837, 9.738, 21.14], [7.879, 2.021, 14.599], [1.589, 7.072, 22.234], [3.391, 5.349, 17.268], [7.047, 4.4, 18.901], [4.149, 3.252, 15.073], [8.586, 0.351, 20.851], [5.666, 4.501, 14.404], [5.088, 1.823, 22.234], [3.242, 9.531, 18.857], [8.587, 1.823, 22.236], [5.086, 7.073, 22.236], [6.835, 5.926, 22.66], [-0.135, 1.696, 18.371], [4.857, 2.542, 18.665], [10.248, 4.165, 19.029], [-0.162, 0.675, 22.661], [1.588, 1.824, 22.234], [7.357, 3.92, 12.397], [-0.365, 9.186, 18.865], [1.62, 8.457, 18.568], [6.836, 4.489, 21.136], [2.293, 6.819, 17.896], [-0.162, 4.488, 21.135], [3.509, 5.218, 15.273], [8.321, 7.122, 17.82], [6.822, 1.749, 19.127], [7.324, 5.535, 17.17], [1.59, 5.602, 20.844], [9.205, 7.564, 15.483], [3.333, 8.366, 22.606], [8.586, 3.077, 20.652], [5.972, 5.38, 12.64], [8.531, 8.383, 18.874], [1.878, 4.069, 17.004], [0.277, 3.66, 10.411], [7.235, 6.733, 11.798], [10.341, 2.316, 10.966], [7.675, 2.348, 10.119], [9.333, 2.43, 12.18], [8.059, 2.235, 16.056], [9.239, 7.666, 11.509], [5.013, 5.851, 15.132], [6.546, 7.889, 11.103], [5.454, 6.039, 16.734], [8.067, 1.096, 17.163], [8.277, 5.766, 15.299], [0.381, 8.012, 13.725], [6.6, 10.04, 14.232], [9.277, 4.064, 13.864]]}, "run_times": ["melt and quench of 2 cells with the learned potential PET-MAD, 64 runs (161 atoms): 2,073 to 7,025 s each on 4 vCPUs (AMD EPYC, Intel Xeon).", "r²SCAN relaxation, 128 runs (161 atoms): 112 to 794 s each on 16 vCPUs (AMD EPYC, Intel Xeon).", "HSE06 single point, 4 runs (161 atoms): 350 to 705 s each on 16 vCPUs (AMD EPYC, Intel Xeon)."]}